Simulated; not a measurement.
{"formula": "AgCu3In4Te8", "space_group": "P1", "property": "Seebeck coefficient against doping and temperature", "of": {"carriers": "electrons"}, "method": {"name": "Boltzmann equation at a constant relaxation time, on r²SCAN's bands with spin–orbit coupling and without rVV10", "program": "The DFT code and BoltzTraP2 26.3.1", "known_error": "In our tests on 18 doped crystals with gaps under 1 eV in r²SCAN, it missed 76 measured coefficients by 24 μV/K in the median, and nine in ten by under 100. Our checks add no k-points between the lines that a note describes, so a value can occasionally be off by several times what they show, above all where many bands cross near an edge, as in a supercell."}, "notes": ["The undoped values hang on the gap, and the coefficient above all on the assumption that electrons and holes have the same relaxation time. At 300 K they hold only for a perfect crystal, since a real one's defects can outnumber so few carriers.", "Each mass is that of one parabolic band with as many electrons and the same conductivity or Seebeck coefficient. Those are of the electrons alone, and count the undoped crystal's own among them.", "The values without an axis are for grains of all orientations side by side. In so low a symmetry the axes are the conductivity's principal ones, which are found anew at each doping and temperature.", "While one sign of carrier conducts, the coefficient depends on how the relaxation time changes with energy, and not on its length. The second set of values has scattering in proportion to the density of states, which in doped crystals missed measurements by more, nearly always falling short, and sometimes had the wrong sign.", "Doping only moves the Fermi level in the static crystal's bands, which is crude at 10²¹ per cm³. Phonon drag and polarons are left out, and whether the crystal can be so doped or so heated isn't calculated.", "The remaining notes are on the crystal's structure and ground state.", "The ground state's two gaps alone don't show whether spin–orbit coupling has inverted the bands.", "r²SCAN+rVV10 puts Cu's and Ag's filled d levels too high, so such a compound's gap is typically 0.6 to 1.1 eV too narrow, and can close.", "With spin–orbit coupling a gap in r²SCAN+rVV10 is usually too narrow, unless the bands are inverted, so it needn't be nearer the real one than the gap without."], "caution": "Some of these results are doubtful; see the notes after them.", "values": {"net_doping_per_cm3": [1e+18, 1e+19, 1e+20, 1e+21], "seebeck_coefficient_microvolt_per_K": {"300 K": [-135, -48, -56, null], "600 K": [-214, -109, -106, null], "900 K": [-167, -182, -148, null]}, "seebeck_coefficient_with_scattering_by_density_of_states_microvolt_per_K": {"300 K": [null, -4, 39, null], "600 K": [-142, -19, 63, null], "900 K": [-141, -56, 47, null]}, "seebeck_coefficient_by_axis_microvolt_per_K": {"best conducting": {"300 K": [-136, -49, -60, null], "600 K": [-215, -111, -112, null], "900 K": [-174, -189, -157, null]}, "second": {"300 K": [-136, -49, -59, null], "600 K": [-215, -111, -112, null], "900 K": [-177, -188, -155, null]}, "third": {"300 K": [-135, -47, -48, null], "600 K": [-211, -104, -89, null], "900 K": [-147, -168, -126, null]}}, "conductivity_over_relaxation_time_1e18_per_ohm_m_s": {"300 K": [0.42, 2.6, 11, null], "600 K": [0.37, 2.3, 11, null], "900 K": [0.67, 1.9, 9.5, null]}, "conductivity_over_relaxation_time_by_axis_1e18_per_ohm_m_s": {"best conducting": {"300 K": [0.44, 2.7, 12, null], "600 K": [0.39, 2.4, 12, null], "900 K": [0.71, 2.0, 11, null]}, "second": {"300 K": [0.44, 2.7, 12, null], "600 K": [0.38, 2.4, 12, null], "900 K": [0.7, 2.0, 11, null]}, "third": {"300 K": [0.39, 2.3, 9.2, null], "600 K": [0.34, 2.1, 8.4, null], "900 K": [0.61, 1.6, 7.3, null]}}, "undoped_seebeck_coefficient_microvolt_per_K": {"300 K": -398, "600 K": -193, "900 K": -138}, "undoped_seebeck_coefficient_with_scattering_by_density_of_states_microvolt_per_K": {"300 K": -481, "600 K": -230, "900 K": -156}, "undoped_seebeck_coefficient_by_axis_microvolt_per_K": {"best conducting": {"300 K": -401, "600 K": -197, "900 K": -145}, "second": {"300 K": null, "600 K": -198, "900 K": -149}, "third": {"300 K": -388, "600 K": -183, "900 K": -115}}, "undoped_conductivity_over_relaxation_time_1e18_per_ohm_m_s": {"300 K": 0.003, "600 K": 0.14, "900 K": 0.58}, "undoped_conductivity_over_relaxation_time_by_axis_1e18_per_ohm_m_s": {"best conducting": {"300 K": 0.0031, "600 K": 0.14, "900 K": 0.61}, "second": {"300 K": null, "600 K": 0.14, "900 K": 0.61}, "third": {"300 K": 0.0028, "600 K": 0.13, "900 K": 0.53}}, "undoped_carriers_of_each_sign_per_cm3": {"300 K": 5500000000000000.0, "600 K": 3.4e+17, "900 K": 2.1e+18}, "fermi_level_above_the_conduction_band_bottom_eV": {"300 K": [0.06, 0.23, 0.47, null], "600 K": [0.02, 0.2, 0.44, null], "900 K": [0.01, 0.14, 0.38, null]}, "conductivity_mass_in_electron_masses": {"300 K": [0.067, 0.11, 0.25, null], "600 K": [0.084, 0.12, 0.27, null], "900 K": [0.13, 0.16, 0.3, null]}, "seebeck_mass_in_electron_masses": {"300 K": [0.053, 0.075, 0.41, null], "600 K": [0.064, 0.093, 0.42, null], "900 K": [0.1, 0.14, 0.43, null]}, "highest_power_factor_over_relaxation_time_1e10_W_per_m_K2_s": {"300 K": 4.2, "600 K": 17, "900 K": 31}, "doping_at_that_power_factor_per_cm3": {"300 K": 1e+20, "600 K": 2e+20, "900 K": 3e+20}, "seebeck_coefficient_at_that_power_factor_microvolt_per_K": {"300 K": -55, "600 K": -101, "900 K": -127}, "with_a_coefficient_of_at_least_100_microvolt_per_K": {"highest_power_factor_over_relaxation_time_1e10_W_per_m_K2_s": {"300 K": 0.77}, "doping_at_that_power_factor_per_cm3": {"300 K": 1e+18}, "seebeck_coefficient_at_that_power_factor_microvolt_per_K": {"300 K": -131}}, "gap_of_these_bands_eV": 0.3}, "structure": {"cell": {"a": 6.255, "b": 7.669, "c": 11.719, "alpha": 77.33, "beta": 74.52, "gamma": 65.94}, "sites": [["Ag", "1a", 0, 0, 0], ["Cu", "1a", -0.002, 0.5024, 0.4978], ["Cu", "1a", 0.7463, 0.1274, 0.3798], ["Cu", "1a", 0.7517, 0.6254, 0.8675], ["In", "1a", 0.2471, 0.3764, 0.1273], ["In", "1a", 0.2506, 0.8768, 0.6197], ["In", "1a", 0.5002, 0.2561, 0.7444], ["In", "1a", 0.4981, 0.7466, 0.2529], ["Te", "1a", 0.0875, 0.813, 0.4357], ["Te", "1a", 0.1013, 0.3305, 0.9322], ["Te", "1a", 0.3682, 0.2085, 0.5452], ["Te", "1a", 0.4005, 0.6872, 0.0475], ["Te", "1a", 0.6386, 0.064, 0.1994], ["Te", "1a", 0.6573, 0.5658, 0.6828], ["Te", "1a", 0.8674, 0.9218, 0.8163], ["Te", "1a", 0.8731, 0.4206, 0.3301]], "relaxed_in": "r²SCAN+rVV10", "starting_structure": "a calculated one from the Materials Project"}, "ground_state": {"method": "r²SCAN+rVV10", "program": "dft", "energy_above_hull_meV_per_atom": 2, "magnetic_order": "none"}, "notes_on_the_results": {"notes": ["The undoped crystal's own electrons and holes change the coefficient by 10 μV/K or more up to 10¹⁸ per cm³ at 600 K and up to 10¹⁸ at 900 K, and the second set's often at heavier doping and lower temperature too. Those values hang on the gap, and on giving electrons and holes the same relaxation time. r²SCAN usually makes a gap too narrow. HSE06 gives these bands a gap of 0.75 eV.", "The bands have a gap of 0.30 eV, against a gap of 0.49 eV without spin–orbit coupling.", "Within 0.3 eV of their bottom, the conduction bands have minima at Γ (one valley).", "The sums count the calculated bands' states within 1.2 eV of the band edges, with BoltzTraP2's limit on the Fermi function's argument (fd._FD_XMAX) set to 60. For the second set, our script finds the mean squared velocity at each energy in bins of 0.005 meV, on up to eight randomly shifted k-meshes.", "BoltzTraP2 interpolated the bands from 1,479 k-points that symmetry leaves distinct, and misses further points near the edges by about 1 meV. The crystal's lattice planes lie up to 11.2 Å apart, so each k-point near a band edge was put on a line of 12 across the zone, at right angles to those planes. As a check, the sums were repeated with lines of half as many, and with a Fourier series that is smoother from one line to the next, each time with other random shifts. That changes the given tables of Seebeck coefficients and conductivities by 4% or less, with a coefficient's size taken as at least 86 μV/K and at most 500. Any that it changes by over 5%, or doesn't give, is null, as is an axis's coefficient wherever its conductivity is. So is any mass or power factor that rests on one, or itself changes by over 10%, or whose best doping isn't settled.", "A Seebeck coefficient is also null where the Fermi level would lie over 0.5 eV beyond the gap, which wasn't calculated.", "The highest power factor is sought among the dopings of 10¹⁷ to 10²¹ per cm³ that give the coefficient the carriers' own sign, and leave the Fermi level within 0.5 eV of the gap. At 300, 600 and 900 K it is still rising at one of those limits. At 300 K its coefficient is under 100 μV/K in size, so the carriers' own conduction of heat would leave a poor thermoelectric."]}, "run_times": {"this_property": ["r²SCAN single point (16 atoms, 24 k-points): 39 s on 4 vCPUs (AMD EPYC).", "r²SCAN single point (16 atoms, 90 k-points): 39 s on 16 vCPUs (AMD EPYC).", "r²SCAN single point with band energies, 2 runs (16 atoms, 60 k-points): 21 s (bands at 7 k-points) and 2.0 min (bands at 172 k-points) on 16 vCPUs (AMD EPYC).", "r²SCAN+SOC single point with band energies, 6 runs (16 atoms, 40 k-points): from 1.7 min (bands at 46 k-points) to 3.4 min (bands at 127 k-points) on 16 vCPUs (AMD EPYC), summing to 15 min.", "r²SCAN+SOC single point with band energies, 7 runs (16 atoms, 40 k-points): from 4.2 min (bands at 145 k-points) to 12 min (bands at 144 k-points) on 16 vCPUs (Intel Xeon), summing to 42 min.", "BoltzTraP2, band interpolation and Boltzmann transport, 3 runs (16 atoms, 18 bands): from 60 s to 97 s (both of those: 1,479 irreducible k-points) on 4 vCPUs (Intel Xeon), summing to 4.0 min.", "BoltzTraP2, band interpolation and search for valleys (16 atoms, 18 bands, 474 irreducible k-points): 14 s on 4 vCPUs (AMD EPYC).", "Together these used 17 vCPU-hours."]}}